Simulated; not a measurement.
{"formula": "WMoO6", "space_group": "R3m", "property": "shifts of the vibrations at Γ with pressure", "method": {"name": "harmonic modes at Γ, from force constants by perturbation theory in r²SCAN, in cells with 2% less and more volume, with the shape and atoms relaxed", "program": "The DFT code, with our own scripts for the modes and their slopes", "known_error": "In our tests on 14 insulators without moments, half of 62 measured slopes, all under 10 cm⁻¹ per GPa, were met within 0.4, and nine in ten within 1.1."}, "notes": ["A Grüneisen parameter is −d ln ν/d ln V, and a slope is that times the frequency over the bulk modulus, both at zero pressure and 0 K.", "A line whose frequency is imaginary or zero is given no shift.", "Polar modes are taken at their transverse frequencies.", "A negative frequency is an imaginary one.", "The values leave out spin–orbit coupling.", "The remaining notes are on the crystal's structure and ground state.", "The gap in r²SCAN is typically 20 to 30% too narrow, by our tests."], "caution": "Some of these results are doubtful; see the notes after them.", "values": {"highest_mode_slope_cm-1_per_GPa": null, "highest_mode_gruneisen_parameter": null, "least_gruneisen_parameter_of_modes_from_50_cm-1": null, "modes": [{"frequency_cm-1": -50, "symmetry": "A2", "allowed_in": "neither Raman nor infrared", "gruneisen_parameter": null, "slope_cm-1_per_GPa": null, "kinetic_energy_and_motion": "O 100%"}, {"frequency_cm-1": -49, "symmetry": "E", "allowed_in": "Raman and infrared", "gruneisen_parameter": null, "slope_cm-1_per_GPa": null, "kinetic_energy_and_motion": "O 90%"}, {"frequency_cm-1": 227, "symmetry": "A2", "allowed_in": "neither Raman nor infrared", "gruneisen_parameter": null, "slope_cm-1_per_GPa": null, "kinetic_energy_and_motion": "O 100%"}, {"frequency_cm-1": 239, "symmetry": "E", "allowed_in": "Raman and infrared", "gruneisen_parameter": null, "slope_cm-1_per_GPa": null, "kinetic_energy_and_motion": "W 38%, O 36%, Mo 26%"}, {"frequency_cm-1": 288, "symmetry": "E", "allowed_in": "Raman and infrared", "gruneisen_parameter": null, "slope_cm-1_per_GPa": null, "kinetic_energy_and_motion": "O 95%"}, {"frequency_cm-1": 299, "symmetry": "A1", "allowed_in": "Raman and infrared", "gruneisen_parameter": null, "slope_cm-1_per_GPa": null, "kinetic_energy_and_motion": "O 52%, W 42%"}, {"frequency_cm-1": 314, "symmetry": "E", "allowed_in": "Raman and infrared", "gruneisen_parameter": null, "slope_cm-1_per_GPa": null, "kinetic_energy_and_motion": "O 73%, Mo 25%"}, {"frequency_cm-1": 341, "symmetry": "A1", "allowed_in": "Raman and infrared", "gruneisen_parameter": null, "slope_cm-1_per_GPa": null, "kinetic_energy_and_motion": "Mo 66%, O 27%"}, {"frequency_cm-1": 428, "symmetry": "E", "allowed_in": "Raman and infrared", "gruneisen_parameter": null, "slope_cm-1_per_GPa": null, "kinetic_energy_and_motion": "O 99%"}, {"frequency_cm-1": 437, "symmetry": "A1", "allowed_in": "Raman and infrared", "gruneisen_parameter": null, "slope_cm-1_per_GPa": null, "kinetic_energy_and_motion": "O 100%"}, {"frequency_cm-1": 674, "symmetry": "E", "allowed_in": "Raman and infrared", "gruneisen_parameter": null, "slope_cm-1_per_GPa": null, "kinetic_energy_and_motion": "O 95%; stretches Mo–O and W–O"}, {"frequency_cm-1": 793, "symmetry": "A1", "allowed_in": "Raman and infrared", "gruneisen_parameter": null, "slope_cm-1_per_GPa": null, "kinetic_energy_and_motion": "O 97%; stretches Mo–O and W–O"}, {"frequency_cm-1": 813, "symmetry": "E", "allowed_in": "Raman and infrared", "gruneisen_parameter": null, "slope_cm-1_per_GPa": null, "kinetic_energy_and_motion": "O 86%; stretches W–O and Mo–O"}, {"frequency_cm-1": 1061, "symmetry": "A1", "allowed_in": "Raman and infrared", "gruneisen_parameter": null, "slope_cm-1_per_GPa": null, "kinetic_energy_and_motion": "O 99%; stretches W–O and Mo–O"}], "bulk_modulus_GPa": 138, "percent_change_of_axes_for_1_percent_of_volume": {"a": 0.32, "c": 0.37}}, "structure": {"cell": {"a": 5.403, "c": 13.37}, "sites": [["W", "3a", 0, 0, 0], ["Mo", "3a", 0, 0, 0.4995], ["O", "9b", 0.1656, 0.8344, 0.6045], ["O", "9b", 0.1663, 0.8337, 0.1048]], "relaxed_in": "r²SCAN", "starting_structure": "a calculated one from the Alexandria database"}, "ground_state": {"method": "r²SCAN", "program": "dft", "energy_above_hull_meV_per_atom": 23, "magnetic_order": "none"}, "notes_on_the_results": {"notes": ["An imaginary frequency means that in r²SCAN the crystal would distort along that vibration. Moving the atoms along the vibration at 50i cm⁻¹ would lower the space group to R3.", "No shift counts as a value, since the structure is unstable as calculated.", "Its harmonic spectrum, by frozen waves, has a mode of 50i cm⁻¹ at Γ, so the crystal may distort at 0 K, and all of this is for the undistorted structure.", "The remaining notes are on the crystal's structure and ground state.", "Another structure of this formula, one from our own calculations in space group Pmn2_1, lies 19 meV per atom below the crystal."]}, "run_times": {"this_property": ["r²SCAN relaxation in a fixed cell, 5 runs (8 atoms, 7×7×7 k-mesh): from 12 s (3 steps) to 22 s (6 steps) on 4 vCPUs (AMD EPYC), summing to 85 s.", "r²SCAN DFPT Γ-point phonons with their ground state, 3 runs (8 atoms, 5×5×5 k-mesh): 8 to 14 s each on 16 vCPUs (AMD EPYC), summing to 32 s.", "Together these used 14 vCPU-minutes."]}}